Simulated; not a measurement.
{"formula": "Sr3RhBi", "space_group": "C2/m", "property": "electric field gradients and quadrupole couplings", "method": {"name": "r²SCAN+rVV10", "program": "dft", "known_error": "In our tests on 74 crystals, none a known magnet or with a U, 83 quadrupole couplings lay typically 10% from the measured ones, but small ones can be far off, and in four salts with nearly degenerate d orbitals Fe's Mössbauer splittings were mostly 1.6 to 3 times too large."}, "notes": ["The gradients are for atoms at rest. Vzz is the tensor's principal value of largest size. A coupling is the size of eQVzz/h, for the isotope's tabulated quadrupole moment Q (Stone, IAEA, INDC(NDS)-0833, 2021, and for Bi arXiv:2503.19488). A site's number counts its element's sites in the structure's order. The gradients are calculated with harder PAW data than usual, which can change the gradients at elements other than Bi by about a tenth.", "Spin–orbit coupling is left out, which can move the gradients at and beside Bi. In our tests it moved some heavy elements' by next to nothing, and Bi's in Bi₂Se₃ by over half.", "The gradients are those of the magnetic state, whose order, uneven filling of the orbitals or slight distortion can give a site a gradient or an asymmetry that the structure's symmetry forbids. Where it makes a site's atoms differ, the largest is given. An NQR line leaves out the hyperfine field of that order, which would split it.", "The remaining notes are on the crystal's structure and ground state.", "r²SCAN+rVV10 can give a metal moments that are too large, or that the real one lacks, and can choose the wrong order."], "caution": "Some of these results are doubtful; see the notes after them.", "structure": {"cell": {"a": 17.163, "b": 4.562, "c": 9.123, "beta": 96.65}, "sites": [["Sr", "4i", 0.055, 0, 0.1787], ["Sr", "4i", 0.2413, 0, 0.8037], ["Sr", "4i", 0.3901, 0, 0.4481], ["Rh", "4i", 0.2244, 0, 0.4682], ["Bi", "4i", 0.3935, 0, 0.0833]], "relaxed_in": "r²SCAN+rVV10", "starting_structure": "a calculated one from the Alexandria database"}, "values": {"sites": {"Sr1": {"Vzz_1e21_V_per_m2": 1.13, "asymmetry": 0.32, "isotope": "87Sr", "quadrupole_coupling_size_MHz": 8.34, "highest_NQR_line_MHz": 1.38}, "Sr2": {"Vzz_1e21_V_per_m2": -3.18, "asymmetry": 0.41, "isotope": "87Sr", "quadrupole_coupling_size_MHz": 23.4, "highest_NQR_line_MHz": 3.85}, "Sr3": {"Vzz_1e21_V_per_m2": -4.35, "asymmetry": 0.97, "isotope": "87Sr", "quadrupole_coupling_size_MHz": 32.1, "highest_NQR_line_MHz": 4.91}, "Rh": {"Vzz_1e21_V_per_m2": 3.01, "asymmetry": 0.91}, "Bi": {"Vzz_1e21_V_per_m2": 16.2, "asymmetry": 0.56, "Vzz_axis": "towards a neighbouring Sr", "isotope": "209Bi", "quadrupole_coupling_size_MHz": 165, "highest_NQR_line_MHz": 26.8}}}, "ground_state": {"method": "r²SCAN+rVV10", "program": "dft", "energy_above_hull_meV_per_atom": 110, "magnetic_order": "antiferromagnetic", "kind_of_order_is_decided_in_this_method": false}, "notes_on_the_results": {"notes": ["By Löwdin's projections, Bi's p orbital along the axis of Vzz holds 1.30 electrons, and the two across it 1.33 each on average. These counts move charge from anions to cations, so they compare only between sites with like neighbours, and to about 0.03 electron. In our tests an imbalance of under 0.2 electron followed the gradient poorly.", "At Sr1, Sr2, Sr3 and Rh, a coarser mesh of k-points may change the gradient by up to a quarter, or by 0.04 × 10²¹ V/m² where it is small.", "Where the asymmetry is near 1, Vzz's sign and axis say little.", "The remaining notes are on the crystal's structure and ground state.", "The magnetic order is undecided, since the lowest states are too close to rank with confidence."]}, "run_times": {"this_property": ["r²SCAN+rVV10 single point with electric field gradients (20 atoms, 300 k-points, spin-polarised, 800 eV cutoff): 13 min on 32 vCPUs (Intel Xeon).", "r²SCAN+rVV10 single point with electric field gradients (20 atoms, 144 k-points, spin-polarised, 800 eV cutoff): 11 min on 16 vCPUs (AMD EPYC).", "r²SCAN+rVV10 single point (20 atoms, 144 k-points, spin-polarised): 4.1 min on 16 vCPUs (AMD EPYC).", "Together these used 11 vCPU-hours."]}}